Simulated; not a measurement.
{"formula": "MgZnSe2", "space_group": "R3m", "property": "shifts of the vibrations at Γ with pressure", "method": {"name": "harmonic modes at Γ, from force constants by displacements in r²SCAN+rVV10, in cells with 2% less and more volume, with the shape and atoms relaxed", "program": "The DFT code, with our own scripts for the modes and their slopes", "known_error": "In our tests on 14 insulators without moments, half of 62 measured slopes, all under 10 cm⁻¹ per GPa, were met within 0.4, and nine in ten within 1.1."}, "notes": ["A Grüneisen parameter is −d ln ν/d ln V, and a slope is that times the frequency over the bulk modulus, both at zero pressure and 0 K.", "In our tests, two codes' Grüneisen parameters differed by up to 0.15 for lines above 170 cm⁻¹, and mostly by up to 0.4 for those from 90 to 150, and none under 90 was compared. For a line near 90 cm⁻¹ that pressure softens fast, they were −5.9 and −4.4.", "Polar modes are taken at their transverse frequencies.", "The remaining notes are on the crystal's structure and ground state.", "The gap in r²SCAN+rVV10 is typically 20 to 30% too narrow, by our tests."], "caution": "The crystal's structure or ground state is in some doubt; see the notes after the results.", "values": {"highest_mode_slope_cm-1_per_GPa": 8.1, "highest_mode_gruneisen_parameter": 1.57, "least_gruneisen_parameter_of_modes_from_50_cm-1": -1.9, "modes": [{"frequency_cm-1": 54, "symmetry": "E", "allowed_in": "Raman and infrared", "gruneisen_parameter": -1.9, "slope_cm-1_per_GPa": -1.8, "kinetic_energy_and_motion": "Se 64%, Zn 22%"}, {"frequency_cm-1": 174, "symmetry": "A1", "allowed_in": "Raman and infrared", "gruneisen_parameter": 0.67, "slope_cm-1_per_GPa": 2.0, "kinetic_energy_and_motion": "Se 73%, Zn 25%"}, {"frequency_cm-1": 188, "symmetry": "E", "allowed_in": "Raman and infrared", "gruneisen_parameter": 2.1, "slope_cm-1_per_GPa": 6.8, "kinetic_energy_and_motion": "Zn 51%, Se 49%; stretches Zn–Se"}, {"frequency_cm-1": 209, "symmetry": "A1", "allowed_in": "Raman and infrared", "gruneisen_parameter": 1.49, "slope_cm-1_per_GPa": 5.4, "kinetic_energy_and_motion": "Se 53%, Zn 47%; stretches Zn–Se"}, {"frequency_cm-1": 298, "symmetry": "E", "allowed_in": "Raman and infrared", "gruneisen_parameter": 1.41, "slope_cm-1_per_GPa": 7.3, "kinetic_energy_and_motion": "Mg 76%, Se 24%; stretches Mg–Se"}, {"frequency_cm-1": 301, "symmetry": "A1", "allowed_in": "Raman and infrared", "gruneisen_parameter": 1.57, "slope_cm-1_per_GPa": 8.1, "kinetic_energy_and_motion": "Mg 88%; stretches Mg–Se"}], "bulk_modulus_GPa": 58, "percent_change_of_axes_for_1_percent_of_volume": {"a": 0.34, "c": 0.32}}, "structure": {"cell": {"a": 4.084, "c": 20.106}, "sites": [["Mg", "3a", 0, 0, 0], ["Zn", "3a", 0, 0, 0.5001], ["Se", "3a", 0, 0, 0.1279], ["Se", "3a", 0, 0, 0.6216]], "relaxed_in": "r²SCAN+rVV10", "starting_structure": "a calculated one from the Alexandria database"}, "ground_state": {"method": "r²SCAN+rVV10", "program": "dft", "energy_above_hull_meV_per_atom": 32, "magnetic_order": "none"}, "notes_on_the_results": {"notes": ["A separate calculation of its harmonic spectrum, by frozen waves, found no imaginary mode at its own wavevectors.", "The remaining notes are on the crystal's structure and ground state.", "Another structure of this formula, one from Alexandria in space group Pna2_1, lies 8 meV per atom below the crystal."]}, "run_times": {"this_property": ["r²SCAN+rVV10 relaxation in a fixed cell, 5 runs (4 atoms, 500 k-points): from 12 s (1 step) to 22 s (4 steps) on 4 vCPUs (AMD EPYC), summing to 81 s.", "r²SCAN+rVV10 finite-difference Γ-point phonons with their ground state, 3 runs (4 atoms, 196 k-points): 15 to 20 s each on 16 vCPUs (AMD EPYC), summing to 52 s.", "Together these used 19 vCPU-minutes."]}}